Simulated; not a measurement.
{"formula": "InVO4", "space_group": "Cmcm", "property": "core-level shift in X-ray photoemission", "of": {"line": "V 2p", "reference": "vanadium, in space group 229"}, "method": {"name": "r²SCAN without spin–orbit coupling, with a core electron taken out of one atom in a supercell of 48 atoms, and the valence electrons relaxed (ΔSCF). Our own script subtracts the reference crystal's result", "program": "VASP 6.6.1, with our DFT code and pydefect 0.10.1 for a charged supercell's images", "known_error": "In our tests on 16 lines of oxides with a gap, 11 shifts were 0.4 to 1.5 eV above the measured ones, by 1.1 on average, and the others, which were Ti's and those of the narrow-gap Bi₂O₂Se, were up to 0.8 below them."}, "notes": ["The hole leaves the supercell charged. The screening part includes a correction of +0.62 eV for its periodic images, with the electrons' permittivity of 3.8 to 4.0 that our DFT code gives in r²SCAN.", "Counted from the valence band's top, as the known error's measurements of such crystals are too, a shift tells as much of that top as of the atom's charge. Counted from the Fermi level, as most spectra are, the line would lie higher by up to that top's real distance from the conduction band. The top is r²SCAN's, whose error differs between kinds of state, so a small shift between two crystals with unlike tops may be the functional's.", "A positive shift is a higher binding energy than the reference's. The initial-state part is from the level's depth in the ground state, and the screening part is positive where the hole is screened less well than in the reference. Satellites, vibrations and surfaces are left out.", "The level's depth is from the crystal's own cell, and the screening part from two runs of the supercell with the same settings, with the hole and without. There the hole's atom is a species of its own, and the others may have softer PAW files.", "The reference was calculated at its measured structure.", "The remaining notes are on the crystal's structure and ground state.", "In our tests on thirteen oxides of pentavalent V, the gap in r²SCAN was from 13% narrower than the measured one to 30% wider, and more often wider."], "structure": {"cell": {"a": 5.745, "b": 8.523, "c": 6.645}, "sites": [["In", "4a", 0, 0, 0], ["V", "4c", 0, 0.3599, 0.25], ["O", "8f", 0, 0.248, 0.0458], ["O", "8g", 0.2431, 0.9752, 0.25]], "relaxed_in": "r²SCAN", "starting_structure": "a measured one from the Crystallography Open Database"}, "values": {"binding_energy_from_the_valence_band_top_eV": 514.28, "binding_energy_shift_eV": 2.18, "initial_state_part_eV": 0.06, "screening_part_eV": 2.12, "counted_from": "the valence band's top", "reference_counted_from": "the Fermi level"}, "ground_state": {"method": "r²SCAN", "program": "our DFT code", "energy_above_hull_meV_per_atom": 0, "magnetic_order": "none"}, "run_times": {"this_property": ["Our DFT code, r²SCAN DFPT permittivity and Born charges with their ground state (12 atoms, 60 k-points, further k-points of its own for the field's response): 8 s on 16 vCPUs (AMD EPYC).", "pydefect, image-charge correction: 2 s on 4 vCPUs (Intel Xeon).", "Its runs, timed or not, include those on its reference."]}}